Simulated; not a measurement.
{"material": "Pb(111) on B-ended AlB₂(10−14) (aluminium diboride structure)", "family": "metal films on borides", "design": {"metal": "Pb(111)", "substrate": "AlB2(10-14):B"}, "interface": "Pb(111) on B-ended AlB₂(10−14) (aluminium diboride structure)", "metal_structure": "fcc", "model": "A clean film on a clean face, at 0 K. It is strained to a common cell with at least six of its atoms to a layer, and never to a smaller one or a multiple of that, even where the two lattices match, so it usually meets the face at many different sites. The work of adhesion is the work to part them, or twice the metal's surface energy if that is less. The contact angle follows from it by the Young–Dupré equation.", "method": "r²SCAN+rVV10 with PAW at 450 eV, in the DFT code. The learned potential PET-MAD searched for the face's reconstruction and the film's placing, and DFT relaxed the lowest that it found, with the ceramic's lower half held and the film's outer layers rigid. There is no dipole correction. Each material's crystal and surface energy, and an insulator's band edges, were calculated once beforehand, and aren't among this design's timed runs.", "check_against_measurements": {"summary": "The work of adhesion was compared with published wetting, mostly read at second hand (Samsonov 1973, Passerone 2006 and 2007, and others). Nearly all is of liquid drops, whose works were divided by 0.78, the median ratio of the liquids' measured tensions to the calculated surface energies. On 18 pairs, changes were 1.21 J/m² off, against 1.36 for predicting none. All 18 were calculated to wet fully, though 13 were measured at over 90°, perhaps on oxidised faces. Each value is then twice the metal's surface energy, whatever the substrate. With one disputed pair, Cu on TiB₂, the method is no better than predicting no change. The height is unchecked. Those pairs are all on TiB₂, ZrB₂ and HfB₂, so the other borides are unchecked, as are films of Sb, Bi and compounds.", "properties": {"work of adhesion": {"bar": "missed, with an error in a change of 1.21 J/m² where at most 0.45 was allowed, and 55% of signs right where 80% were needed", "least_change_taken_as_resolved": "1.3 J/m²"}}}, "warnings": ["This face's ending names its highest atoms, or an ionic crystal's highest cation, which needn't make up its whole outer plane."], "work_of_adhesion_J_per_m2": 0.93, "work_to_part_J_per_m2": 1.18, "work_to_part_before_sides_relax_J_per_m2": 1.45, "work_to_part_by_PET_MAD_J_per_m2": 1.0, "given_back_as_sides_relax_J_per_m2": {"film": 0.21, "ceramic": 0.06}, "contact_angle_degrees": 0, "metal_surface_energy_J_per_m2": 0.47, "ceramic_surface_energy_mean_of_both_faces_J_per_m2": 1.82, "first_layer_above_highest_ceramic_atom_angstrom": 2.07, "first_layer_to_nearest_ceramic_atom": {"Pb–B": {"least_angstrom": 2.45, "mean_angstrom": 3.04, "film_atoms": 6, "film_atoms_near_the_least": 4, "near_means_within_angstrom": 0.35}, "Pb–Al": {"least_angstrom": 2.81, "mean_angstrom": 3.41, "film_atoms": 6, "film_atoms_near_the_least": 3, "near_means_within_angstrom": 0.35}}, "in_the_top_angstrom_of_a_cell_of_the_bare_face": "4 B and 2 Al", "area_angstrom2": 65.1, "film_principal_strains": [0.0343, -0.0132], "angle_as_laid_between_film_shortest_in_plane_bond_and_face_shortest_repeat_degrees": 31.2, "k_mesh": [4, 3, 1], "crystals": ["AlB₂ is indexed in P6/mmm, with a = 2.994 Å, c = 3.259 Å, as DFT relaxed it. It started from the Materials Project's entry mp-944, which PET-MAD relaxed first."], "structure_relaxed_by_PET_MAD": {"cell_angstrom": [[-2.888, -5.244, 0.0], [9.521, -5.244, 0.0], [0.0, 0.0, 29.994]], "elements": ["B", "B", "B", "B", "Al", "Al", "B", "B", "B", "B", "Al", "Al", "B", "B", "B", "B", "Al", "Al", "B", "B", "B", "B", "Al", "Al", "B", "B", "B", "B", "Al", "Al", "B", "B", "B", "B", "Al", "Al", "B", "B", "B", "B", "Al", "Al", "B", "B", "B", "B", "Al", "Al", "B", "B", "B", "B", "Al", "Al", "B", "B", "B", "B", "Al", "Al", "B", "B", "B", "B", "Al", "Al", "Pb", "Pb", "Pb", "Pb", "Pb", "Pb", "Pb", "Pb", "Pb", "Pb", "Pb", "Pb", "Pb", "Pb", "Pb", "Pb", "Pb", "Pb", "Pb", "Pb", "Pb", "Pb", "Pb", "Pb"], "positions_angstrom": [[7.678, -4.216, 13.609], [6.234, -6.835, 13.603], [7.666, -5.916, 13.447], [6.218, -8.537, 13.441], [4.219, -2.314, 13.248], [2.816, -4.956, 13.192], [-0.38, -1.476, 12.966], [-1.834, -4.118, 12.971], [1.046, -0.565, 12.725], [-0.407, -3.184, 12.675], [5.83, -4.929, 12.556], [4.402, -7.51, 12.566], [2.483, -1.357, 12.218], [1.039, -3.98, 12.189], [2.483, -3.068, 11.937], [1.041, -5.689, 11.938], [8.722, -4.792, 11.726], [7.294, -7.423, 11.739], [3.952, -3.873, 11.472], [2.507, -6.5, 11.472], [2.487, -8.196, 11.171], [3.924, -5.57, 11.151], [0.641, -2.048, 10.972], [-0.806, -4.681, 10.972], [3.919, -8.987, 10.642], [5.359, -6.363, 10.624], [6.804, -5.45, 10.401], [5.359, -8.071, 10.402], [3.482, -1.916, 10.138], [2.037, -4.537, 10.127], [8.251, -6.249, 9.899], [6.807, -8.87, 9.899], [0.174, -0.09, 9.63], [-1.27, -2.713, 9.631], [4.921, -4.419, 9.365], [3.477, -7.041, 9.365], [1.605, -0.884, 9.106], [0.16, -3.506, 9.106], [1.603, -2.592, 8.849], [0.159, -5.214, 8.849], [4.921, -9.545, 8.588], [6.365, -6.923, 8.588], [3.052, -3.391, 8.339], [1.608, -6.013, 8.339], [4.47, -2.464, 8.02], [3.026, -5.086, 8.02], [-0.299, -1.543, 7.814], [-1.743, -4.165, 7.814], [3.054, -8.517, 7.564], [4.498, -5.895, 7.564], [5.941, -4.981, 7.35], [4.497, -7.603, 7.35], [-0.199, -6.721, 6.724], [1.245, -4.099, 6.724], [7.386, -5.776, 6.796], [5.942, -8.398, 6.796], [5.925, -10.098, 6.53], [7.369, -7.475, 6.53], [4.102, -3.968, 6.093], [2.658, -6.59, 6.093], [-2.095, -5.679, 6.08], [-0.651, -3.057, 6.08], [0.737, -2.112, 5.984], [-0.707, -4.734, 5.984], [6.995, -3.853, 5.5], [5.551, -6.476, 5.5], [6.347, -13.625, 15.194], [6.285, -10.164, 15.638], [9.369, -15.336, 15.978], [9.397, -11.906, 15.882], [12.398, -17.03, 16.006], [12.557, -13.7, 15.429], [8.305, -10.209, 18.721], [5.214, -11.999, 18.652], [11.415, -11.989, 18.693], [8.348, -13.633, 18.761], [14.611, -13.808, 18.7], [11.543, -15.397, 18.867], [7.25, -11.999, 21.634], [7.107, -8.503, 21.634], [10.424, -13.747, 21.634], [10.281, -10.251, 21.634], [13.597, -15.495, 21.634], [13.455, -11.999, 21.634], [6.287, -13.747, 24.494], [6.144, -10.251, 24.494], [9.461, -15.495, 24.494], [9.318, -11.999, 24.494], [12.634, -17.243, 24.494], [12.492, -13.747, 24.494]]}, "structure_relaxed_by_DFT": {"cell_angstrom": [[-2.888, -5.244, 0.0], [9.521, -5.244, 0.0], [0.0, 0.0, 29.994]], "elements": ["B", "B", "B", "B", "Al", "Al", "B", "B", "B", "B", "Al", "Al", "B", "B", "B", "B", "Al", "Al", "B", "B", "B", "B", "Al", "Al", "B", "B", "B", "B", "Al", "Al", "B", "B", "B", "B", "Al", "Al", "B", "B", "B", "B", "Al", "Al", "B", "B", "B", "B", "Al", "Al", "B", "B", "B", "B", "Al", "Al", "B", "B", "B", "B", "Al", "Al", "B", "B", "B", "B", "Al", "Al", "Pb", "Pb", "Pb", "Pb", "Pb", "Pb", "Pb", "Pb", "Pb", "Pb", "Pb", "Pb", "Pb", "Pb", "Pb", "Pb", "Pb", "Pb", "Pb", "Pb", "Pb", "Pb", "Pb", "Pb"], "positions_angstrom": [[7.613, -4.185, 13.57], [6.177, -6.809, 13.582], [7.602, -5.882, 13.415], [6.154, -8.51, 13.414], [4.179, -2.3, 13.219], [2.788, -4.952, 13.163], [-0.434, -1.448, 12.928], [-1.889, -4.089, 12.923], [0.996, -0.538, 12.685], [-0.439, -3.166, 12.697], [5.725, -4.895, 12.592], [4.312, -7.454, 12.598], [2.45, -1.344, 12.214], [1.018, -3.973, 12.193], [2.451, -3.054, 11.927], [1.007, -5.675, 11.927], [8.714, -4.79, 11.709], [7.28, -7.419, 11.738], [3.92, -3.858, 11.425], [2.47, -6.49, 11.425], [2.462, -8.188, 11.15], [3.9, -5.561, 11.133], [0.628, -2.045, 10.991], [-0.82, -4.675, 10.99], [3.912, -8.987, 10.661], [5.348, -6.36, 10.643], [6.79, -5.445, 10.401], [5.345, -8.069, 10.402], [3.45, -1.899, 10.108], [2.001, -4.519, 10.1], [8.238, -6.246, 9.894], [6.795, -8.865, 9.892], [0.164, -0.089, 9.628], [-1.276, -2.713, 9.635], [4.921, -4.419, 9.365], [3.477, -7.041, 9.365], [1.605, -0.884, 9.106], [0.16, -3.506, 9.106], [1.603, -2.592, 8.849], [0.159, -5.214, 8.849], [4.921, -9.545, 8.588], [6.365, -6.923, 8.588], [3.052, -3.391, 8.339], [1.608, -6.013, 8.339], [4.47, -2.464, 8.02], [3.026, -5.086, 8.02], [-0.299, -1.543, 7.814], [-1.743, -4.165, 7.814], [3.054, -8.517, 7.564], [4.498, -5.895, 7.564], [5.941, -4.981, 7.35], [4.497, -7.603, 7.35], [-0.199, -6.721, 6.724], [1.245, -4.099, 6.724], [7.386, -5.776, 6.796], [5.942, -8.398, 6.796], [5.925, -10.098, 6.53], [7.369, -7.475, 6.53], [4.102, -3.968, 6.093], [2.658, -6.59, 6.093], [-2.095, -5.679, 6.08], [-0.651, -3.057, 6.08], [0.737, -2.112, 5.984], [-0.707, -4.734, 5.984], [6.995, -3.853, 5.5], [5.551, -6.476, 5.5], [6.388, -13.688, 15.27], [6.306, -10.24, 15.549], [9.26, -15.267, 15.959], [9.318, -11.841, 15.819], [12.182, -16.925, 15.922], [12.464, -13.655, 15.397], [8.276, -10.165, 18.685], [5.145, -11.902, 18.492], [11.326, -11.975, 18.59], [8.31, -13.55, 18.638], [14.658, -13.759, 18.588], [11.526, -15.375, 18.832], [7.234, -12.026, 21.469], [7.091, -8.529, 21.469], [10.407, -13.774, 21.469], [10.265, -10.278, 21.469], [13.581, -15.522, 21.469], [13.438, -12.026, 21.469], [6.271, -13.774, 24.329], [6.128, -10.278, 24.329], [9.444, -15.522, 24.329], [9.302, -12.026, 24.329], [12.618, -17.27, 24.329], [12.476, -13.774, 24.329]]}, "work_of_adhesion_is_capped": "The calculated work to part is larger than the metal's own work of cohesion, so the work of adhesion is the latter. The work to part is the interface's, and a margin of under about 0.1 J/m² doesn't settle which would break first.", "run_times": ["search of a film's placings with PET-MAD (90 atoms): 83 s on 16 vCPUs (AMD EPYC).", "r²SCAN+rVV10 relaxation of a slab, 5 runs (24 to 90 atoms): 46 to 438 s each on 16 vCPUs (AMD EPYC, Intel Xeon)."]}